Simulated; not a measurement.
{"series": "on hydroxylated hexagonal La₂O₃(0001), with 10.0 OH per nm²: first TaL₅ binds at O–H and loses L as HL; and in this step the grafted group loses L as HL to another O–H", "what_changes": "the ligand L", "about": "These values are gathered from the members' own records, and the series may have further members that aren't given here. A pair of members is compared in the methods that have both. The methods disagree on it if two put it in opposite orders, each by more than any stated margin, and it's otherwise too close to tell if one is within that margin. Signs are counted likewise. A percentage is null where the mean size is within the margin. Agreement between methods doesn't show that they're right.", "quantities": [{"quantity": "the barrier from the lowest earlier minimum on the surface to the saddle, in eV", "methods_and_checks": ["Plane-wave PAW DFT on slabs in the DFT code, with no zero-point terms. A learned potential proposed the structures, r²SCAN+rVV10 converged them, and any other method is a single point on those. This sort of step missed our check against measurements. Against 4 measured apparent activation energies, of silanes with silica's OH and of water with Al–CH₃, with zero-point terms added, r²SCAN+rVV10 was off by 0.27 eV on average (31% of their mean size), and too low in 2. On the same structures the error was 0.26 eV (30%) in HSE06-D3(BJ), 0.28 eV (33%) in rev-vdW-DF2, 0.48 eV (56%) in RPBE. Of 5 differences over 0.3 eV between those cases, r²SCAN+rVV10 had the right sign in 3, and was off by 0.45 eV (55%) on average. One reference was measured in supercritical CO₂, and one is our slope through two measured rates. No barrier of a metal precursor, or on a nitride, was checked. As a rough test of energies, one molecule's ligand exchanges in r²SCAN+rVV10 released this share of a whole cycle's measured heat, which includes the film's condensation: 72% for Al₂O₃. RPBE has no dispersion term, so can put a state that dispersion binds, as it does a large adsorbed molecule, far too high. The methods' agreement is therefore also counted without it."], "members": [{"member": "Cl", "note": "Its own record lists a doubt. Its step draws two distant sites together, and its energies may be far lower at a closer pair. Its path starts with a bond already parted, so its barrier may be only a later part's.", "r²SCAN+rVV10": 0.94, "HSE06-D3(BJ)": 0.92, "rev-vdW-DF2": 0.85, "RPBE": 0.5, "ωB97M-V": 1.08}, {"member": "NMe₂", "note": "Its own record lists a doubt. Its largest rise ends at a product far above its lowest.", "r²SCAN+rVV10": 0.28, "HSE06-D3(BJ)": 0.33, "rev-vdW-DF2": 0.3, "RPBE": 0.54, "ωB97M-V": 0.42}], "agreement": {"margin": 0.03, "all methods but RPBE": {"on_each_member's_sign": {"agree": 2, "disagree": 0}, "on_each_pair's_order": {"agree": 1, "disagree": 0}}, "all methods": {"on_each_member's_sign": {"agree": 2, "disagree": 0}, "on_each_pair's_order": {"agree": 0, "disagree": 1}}, "HSE06-D3(BJ) against r²SCAN+rVV10": {"on_each_member's_sign": {"agree": 2, "disagree": 0}, "on_each_pair's_order": {"agree": 1, "disagree": 0}, "mean_difference": 0.015, "mean_absolute_difference_as_percent_of_the_mean_size": 5.7, "mean_absolute_difference_in_changes_between_members_as_percent_of_their_mean_size": 10.6}, "rev-vdW-DF2 against r²SCAN+rVV10": {"on_each_member's_sign": {"agree": 2, "disagree": 0}, "on_each_pair's_order": {"agree": 1, "disagree": 0}, "mean_difference": -0.035, "mean_absolute_difference_as_percent_of_the_mean_size": 9.0, "mean_absolute_difference_in_changes_between_members_as_percent_of_their_mean_size": 16.7}, "ωB97M-V against r²SCAN+rVV10": {"on_each_member's_sign": {"agree": 2, "disagree": 0}, "on_each_pair's_order": {"agree": 1, "disagree": 0}, "mean_difference": 0.14, "mean_absolute_difference_as_percent_of_the_mean_size": 23.0, "mean_absolute_difference_in_changes_between_members_as_percent_of_their_mean_size": 0.0}, "RPBE against r²SCAN+rVV10": {"on_each_member's_sign": {"agree": 2, "disagree": 0}, "on_each_pair's_order": {"agree": 0, "disagree": 1}, "mean_difference": -0.09, "mean_absolute_difference_as_percent_of_the_mean_size": 57.4, "mean_absolute_difference_in_changes_between_members_as_percent_of_their_mean_size": 106.1}}}, {"quantity": "the largest rise on the whole way from the reactants to the products, any desorption included, in eV", "methods_and_checks": ["Plane-wave PAW DFT on slabs in the DFT code, with no zero-point terms. A learned potential proposed the structures, r²SCAN+rVV10 converged them, and any other method is a single point on those. This sort of step missed our check against measurements. Against 4 measured apparent activation energies, of silanes with silica's OH and of water with Al–CH₃, with zero-point terms added, r²SCAN+rVV10 was off by 0.27 eV on average (31% of their mean size), and too low in 2. On the same structures the error was 0.26 eV (30%) in HSE06-D3(BJ), 0.28 eV (33%) in rev-vdW-DF2, 0.48 eV (56%) in RPBE. Of 5 differences over 0.3 eV between those cases, r²SCAN+rVV10 had the right sign in 3, and was off by 0.45 eV (55%) on average. One reference was measured in supercritical CO₂, and one is our slope through two measured rates. No barrier of a metal precursor, or on a nitride, was checked. As a rough test of energies, one molecule's ligand exchanges in r²SCAN+rVV10 released this share of a whole cycle's measured heat, which includes the film's condensation: 72% for Al₂O₃. RPBE has no dispersion term, so can put a state that dispersion binds, as it does a large adsorbed molecule, far too high. The methods' agreement is therefore also counted without it."], "members": [{"member": "Cl", "note": "Its own record lists a doubt. Its step draws two distant sites together, and its energies may be far lower at a closer pair. Its path starts with a bond already parted, so its barrier may be only a later part's.", "r²SCAN+rVV10": 1.32, "HSE06-D3(BJ)": 1.34, "rev-vdW-DF2": 1.12, "RPBE": 0.62, "ωB97M-V": 1.3}, {"member": "NMe₂", "note": "Its own record lists a doubt. Its largest rise ends at a product far above its lowest.", "r²SCAN+rVV10": 1.12, "HSE06-D3(BJ)": 1.09, "rev-vdW-DF2": 0.88, "RPBE": 0.54, "ωB97M-V": 1.33}], "agreement": {"margin": 0.03, "all methods but RPBE": {"on_each_member's_sign": {"agree": 2, "disagree": 0}, "on_each_pair's_order": {"agree": 0, "disagree": 0, "too_close_to_tell": 1}}, "all methods": {"on_each_member's_sign": {"agree": 2, "disagree": 0}, "on_each_pair's_order": {"agree": 0, "disagree": 0, "too_close_to_tell": 1}}, "HSE06-D3(BJ) against r²SCAN+rVV10": {"on_each_member's_sign": {"agree": 2, "disagree": 0}, "on_each_pair's_order": {"agree": 1, "disagree": 0}, "mean_difference": -0.005, "mean_absolute_difference_as_percent_of_the_mean_size": 2.0, "mean_absolute_difference_in_changes_between_members_as_percent_of_their_mean_size": 25.0}, "rev-vdW-DF2 against r²SCAN+rVV10": {"on_each_member's_sign": {"agree": 2, "disagree": 0}, "on_each_pair's_order": {"agree": 1, "disagree": 0}, "mean_difference": -0.22, "mean_absolute_difference_as_percent_of_the_mean_size": 18.0, "mean_absolute_difference_in_changes_between_members_as_percent_of_their_mean_size": 20.0}, "ωB97M-V against r²SCAN+rVV10": {"on_each_member's_sign": {"agree": 2, "disagree": 0}, "on_each_pair's_order": {"agree": 0, "disagree": 0, "too_close_to_tell": 1}, "mean_difference": 0.095, "mean_absolute_difference_as_percent_of_the_mean_size": 9.4, "mean_absolute_difference_in_changes_between_members_as_percent_of_their_mean_size": 115.0}, "RPBE against r²SCAN+rVV10": {"on_each_member's_sign": {"agree": 2, "disagree": 0}, "on_each_pair's_order": {"agree": 1, "disagree": 0}, "mean_difference": -0.64, "mean_absolute_difference_as_percent_of_the_mean_size": 52.5, "mean_absolute_difference_in_changes_between_members_as_percent_of_their_mean_size": 60.0}}}, {"quantity": "the reaction energy, in eV", "methods_and_checks": ["Plane-wave PAW DFT on slabs in the DFT code, with no zero-point terms. A learned potential proposed the structures, r²SCAN+rVV10 converged them, and any other method is a single point on those. This sort of step missed our check against measurements. Against 4 measured apparent activation energies, of silanes with silica's OH and of water with Al–CH₃, with zero-point terms added, r²SCAN+rVV10 was off by 0.27 eV on average (31% of their mean size), and too low in 2. On the same structures the error was 0.26 eV (30%) in HSE06-D3(BJ), 0.28 eV (33%) in rev-vdW-DF2, 0.48 eV (56%) in RPBE. Of 5 differences over 0.3 eV between those cases, r²SCAN+rVV10 had the right sign in 3, and was off by 0.45 eV (55%) on average. One reference was measured in supercritical CO₂, and one is our slope through two measured rates. No barrier of a metal precursor, or on a nitride, was checked. As a rough test of energies, one molecule's ligand exchanges in r²SCAN+rVV10 released this share of a whole cycle's measured heat, which includes the film's condensation: 72% for Al₂O₃. RPBE has no dispersion term, so can put a state that dispersion binds, as it does a large adsorbed molecule, far too high. The methods' agreement is therefore also counted without it."], "members": [{"member": "Cl", "note": "Its own record lists a doubt. Its step draws two distant sites together, and its energies may be far lower at a closer pair. Its path starts with a bond already parted, so its barrier may be only a later part's.", "r²SCAN+rVV10": 1.03, "HSE06-D3(BJ)": 1.08, "rev-vdW-DF2": 0.87, "RPBE": 0.11, "ωB97M-V": 0.98}, {"member": "NMe₂", "note": "Its own record lists a doubt. Its largest rise ends at a product far above its lowest.", "r²SCAN+rVV10": -0.46, "HSE06-D3(BJ)": -0.42, "rev-vdW-DF2": -0.46, "RPBE": -1.03, "ωB97M-V": -0.5}], "agreement": {"margin": 0.03, "all methods but RPBE": {"on_each_member's_sign": {"agree": 2, "disagree": 0}, "on_each_pair's_order": {"agree": 1, "disagree": 0}}, "all methods": {"on_each_member's_sign": {"agree": 2, "disagree": 0}, "on_each_pair's_order": {"agree": 1, "disagree": 0}}, "HSE06-D3(BJ) against r²SCAN+rVV10": {"on_each_member's_sign": {"agree": 2, "disagree": 0}, "on_each_pair's_order": {"agree": 1, "disagree": 0}, "mean_difference": 0.045, "mean_absolute_difference_as_percent_of_the_mean_size": 6.0, "mean_absolute_difference_in_changes_between_members_as_percent_of_their_mean_size": 0.7}, "rev-vdW-DF2 against r²SCAN+rVV10": {"on_each_member's_sign": {"agree": 2, "disagree": 0}, "on_each_pair's_order": {"agree": 1, "disagree": 0}, "mean_difference": -0.08, "mean_absolute_difference_as_percent_of_the_mean_size": 10.7, "mean_absolute_difference_in_changes_between_members_as_percent_of_their_mean_size": 10.7}, "ωB97M-V against r²SCAN+rVV10": {"on_each_member's_sign": {"agree": 2, "disagree": 0}, "on_each_pair's_order": {"agree": 1, "disagree": 0}, "mean_difference": -0.045, "mean_absolute_difference_as_percent_of_the_mean_size": 6.0, "mean_absolute_difference_in_changes_between_members_as_percent_of_their_mean_size": 0.7}, "RPBE against r²SCAN+rVV10": {"on_each_member's_sign": {"agree": 2, "disagree": 0}, "on_each_pair's_order": {"agree": 1, "disagree": 0}, "mean_difference": -0.745, "mean_absolute_difference_as_percent_of_the_mean_size": 100.0, "mean_absolute_difference_in_changes_between_members_as_percent_of_their_mean_size": 23.5}}}]}